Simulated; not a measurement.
{"formula": "CrS2", "space_group": "P-3m1", "property": "band gap", "method": {"name": "HSE06, without phonons or spin–orbit coupling", "program": "dft", "known_error": "In our tests HSE06 left no gap in two magnets that are measured to have one of about 1 eV or more."}, "notes": ["The calculation keeps the crystal's symmetry, so it could miss a gap that needs orbitals or charges to order, or atoms to pair.", "The remaining notes are on the crystal's structure and ground state.", "Without a U, r²SCAN+rVV10 can turn an insulating sulfide or selenide with moments into a metal, as r²SCAN did GaV₄S₈ in our tests, though most such metals had no gap in HSE06 either.", "r²SCAN+rVV10 can give a metal moments that are too large, or that the real one lacks, and can choose the wrong order."], "values": {"band_gap_eV": 0.0}, "structure": {"cell": {"a": 3.35, "c": 5.318}, "sites": [["Cr", "1a", 0, 0, 0], ["S", "2d", "1/3", "2/3", 0.2515]], "relaxed_in": "r²SCAN+rVV10", "starting_structure": "a calculated one from the Materials Project"}, "ground_state": {"method": "r²SCAN+rVV10", "program": "dft", "energy_above_hull_meV_per_atom": 120, "band_gap_eV": 0.0, "magnetic_order": "ferromagnetic"}, "notes_on_the_results": {"notes": ["Neither spin has a gap at the Fermi level in HSE06."]}, "run_times": {"this_property": ["HSE06 single point with band energies, 2 runs (3 atoms, 320 k-points, bands at 8 k-points, spin-polarised): 83 to 88 s each on 16 vCPUs (AMD EPYC).", "PBEsol+U single point, 6 runs (3 atoms, 75 k-points, spin-polarised): 5 to 6 s each on 4 vCPUs (AMD EPYC), summing to 33 s.", "PBEsol+U search for the lowest filling of the orbitals (3 atoms, 75 k-points, spin-polarised, light settings): 2 s on 4 vCPUs (AMD EPYC).", "Together these used 48 vCPU-minutes."]}}